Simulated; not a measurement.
{"formula": "Ti2NbFe3", "space_group": "P4/mmm", "property": "Bader charges", "method": {"name": "r²SCAN, with Bader's analysis of the density", "program": "our DFT code", "known_error": "In our tests on over 100 crystals, our DFT code's and VASP's mean charges of an element differed by 0.01 e in the median, and by about 0.3 e at most, in perchlorates, where our DFT code's match a calculation with all the electrons."}, "notes": ["Sites are numbered by element in the order of the structure's list, and are given only where an element's atoms differ by 0.05 e or more.", "A Bader charge is not an oxidation state: in a salt it's usually smaller, and in an alloy it also counts how the atoms share the space.", "Our own script averages the atoms' charges, and gives any maximum of the density on a bond between two like atoms of a non-metal or metalloid to those atoms.", "Electrons between the atoms, as in an electride, count as an atom's unless the density has a maximum there.", "The remaining notes are on the crystal's structure and ground state.", "r²SCAN puts the magnetic metals Cr, Fe and Co too low in energy beside many of their compounds, so one that has been made can seem unstable, most of all where that element is among its competing phases.", "r²SCAN can give a metal moments that are too large, or that the real one lacks, and can choose the wrong order."], "values": {"mean_charges_e": {"Ti": 1.21, "Nb": 0.77, "Fe": -1.07}, "charges_of_unlike_sites_e": {"Fe1": -1.22, "Fe2": -0.99}, "mean_basin_volumes_Å3": {"Ti": 10.3, "Nb": 14.4, "Fe": 16.1}}, "structure": {"cell": {"a": 3.028, "c": 9.095}, "sites": [["Ti", "2g", 0, 0, 0.3367], ["Nb", "1a", 0, 0, 0], ["Fe", "1d", 0.5, 0.5, 0.5], ["Fe", "2h", 0.5, 0.5, 0.1699]], "relaxed_in": "r²SCAN", "starting_structure": "a calculated one from the Alexandria database"}, "ground_state": {"method": "r²SCAN", "program": "our DFT code", "energy_above_hull_meV_per_atom": 71, "magnetic_order": "ferrimagnetic"}, "run_times": {"this_property": ["Our DFT code, r²SCAN single point with Bader charges (6 atoms, 1,024 k-points, spin-polarised): 2.7 min on 4 vCPUs (Intel Xeon)."]}}